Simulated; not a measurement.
{"step": "COOH* → CO2* + H*", "face": "PtSi(011)", "about": "Part of a network of reactions for the thermal atomic layer deposition of PtSi on itself. The slab was cut from the crystal at rev-vdW-DF2's lattice (a = 5.657, b = 3.626, c = 5.967 Å), and is 8.2 Å thick, with its lowest 50% of atoms held and Si outermost. In rev-vdW-DF2 it had the lowest surface energy of 37 endings of 9 low-index faces that aren't polar, each in its smallest cell, at chemical potentials midway between those of the film's equilibria with its two neighbouring solids. In rev-vdW-DF2's tests of this slab with Cl, CO and an adatom, a finer k-mesh than the energies' moved an energy of adsorption by up to 0.02 eV (1.4%), and more held layers by 0.11 eV (9.7%), where the percentages are of those energies' mean size.", "method": "Plane-wave PAW DFT in our DFT code. rev-vdW-DF2 made the structures and vibrations, from starts that learned potentials proposed, and r²SCAN+rVV10, optB88-vdW and RPBE are single points on those structures. optB88-vdW is close kin to rev-vdW-DF2, so their agreement shows little, and RPBE has no dispersion, so it binds large fragments too weakly. A star marks what is adsorbed. Each fragment is alone in its cell on a clean face, where a film that grows is crowded and rough. Energies are electronic, with no zero-point energy unless they say so. The slab is Pt48Si48, with its lowest 48 atoms held, in a cell of 1.58 nm² by 25 Å, with a dipole correction. Its k-mesh is 2×2 shifted for structures and 2×2 shifted for energies, which are extrapolated from a Gaussian smearing of 0.2 eV. Each energy had a search for lower electronic states. rev-vdW-DF2's also tested for a magnet, and the other methods have spin only where it found one. Wavenumbers are with the slab held still, so by the reduced mass the stretch of a bond to one of its atoms is too low, by up to about half where that atom is much the lighter. Reactants and products are each at their lowest found, and apart, from runs that aren't among those timed here. Atoms count as bonded within 1.22 times the sum of their covalent radii plus 0.1 Å, and hollows of different stacking aren't told apart.", "search": "The learned potential PET-MAD began 18 scans and 40 guesses with the bonds half made, and refined the lowest, which it also tried at 24 other places. Another learned potential climbed from 32 copies of the lowest tops. DFT tried 2 of the lowest paths, and a lower one may exist. Moves between sites and conformers are taken to be faster than the step. One calculator jumped between all these structures, which is the likely cause of any warning on its trajectory's energy.", "known_errors": ["Against 15 barriers of small molecules on Ru, Rh, Ir and NiAl, derived from measurements (three are those of functionals that match molecular beams, one of them RPBE), the mean absolute error was 0.41 eV (46% of the mean size) in rev-vdW-DF2, 0.50 (55%) in r²SCAN+rVV10, 0.35 (39%) in optB88-vdW and 0.16 (18%) in RPBE. On average rev-vdW-DF2 put the 7 from the gas 0.56 eV (77%) too low, the 5 splittings on the surface 0.29 eV (31%) too low and the 3 recombinations 0.28 eV (22%) too high. In rev-vdW-DF2, 29 differences between them of over 0.2 eV (0.87 on average) were 58% off, and 86% had the right sign. So rev-vdW-DF2 missed our pass mark (0.2 eV and 25%, with differences under 50% off and 85% right in sign). RPBE met it. Trends between faces are barely tested. No measured case had a halogen, a precursor or a large ligand, or was on Mo or a silicide.", "A random 162 steps were searched again on PET-MAD alone, about three times as hard and from another seed. In rev-vdW-DF2 its top was over 0.1 eV lower (about 14% of a typical barrier) in 24, and that much higher in 11. Only 10 of the lower ones were converged saddles that lead to the products, and those were at most 0.5 eV lower.", "As a test of the program alone, VASP made r²SCAN+rVV10 single points on the same structures for 1099 steps of smaller fragments without spin. Its barriers differed from our DFT code's by a mean 0.004 eV (0.6% of their mean size), and by at most 0.03."], "outcome": "The top is a saddle that was converged on DFT's forces, with a negative curvature along its mode. DFT relaxations from its two sides gave the structures before and after it. Those could stop at 0.05 eV/Å, so either may be a shelf and no true minimum.", "top_above_the_reactants_eV": {"rev-vdW-DF2": 0.68, "r²SCAN+rVV10": 0.69, "optB88-vdW": 0.75, "RPBE": 1.04, "range": "0.36 eV, 46% of their mean size (0.07 eV without RPBE)"}, "reaction_energy_eV": {"rev-vdW-DF2": -0.55, "r²SCAN+rVV10": -0.73, "optB88-vdW": -0.58, "RPBE": -0.5, "range": "0.23 eV, 39% of their mean size (0.18 eV without RPBE)", "signs": "agree"}, "rates": {"about": "By transition-state theory, at kT/h over the highest in free energy of the top and the two sides, with no tunnelling, diffusion or count of equivalent paths. Where two fragments meet, a constant is per site, and is to be multiplied by both coverages. The adsorbate's atoms vibrate harmonically on a rigid slab, with imaginary modes and those under 50 cm⁻¹ raised to that, which understates the entropy of what is loosely bound.", "°C": [200, 300, 400], "forward": {"rev-vdW-DF2_zero_point_change_to_the_top_eV": -0.17, "rev-vdW-DF2_prefactor_over_the_top_at_300_°C_per_s": "2.1e+11", "log10_rate_constant_per_s": {"rev-vdW-DF2": [5.9, 6.8, 7.5], "r²SCAN+rVV10": [5.8, 6.8, 7.5], "optB88-vdW": [5.1, 6.2, 6.9], "RPBE": [2.0, 3.6, 4.8], "range": [3.9, 3.2, 2.7], "range_without_RPBE": [0.8, 0.6, 0.6]}}, "backward": {"rev-vdW-DF2_zero_point_change_to_the_top_eV": -0.05, "rev-vdW-DF2_prefactor_over_the_top_at_300_°C_per_s": "2.0e+12", "log10_rate_constant_per_s": {"rev-vdW-DF2": [-0.3, 1.9, 3.4], "r²SCAN+rVV10": [-2.3, 0.3, 2.1], "optB88-vdW": [-1.4, 1.0, 2.7], "RPBE": [-3.6, -0.8, 1.1], "range": [3.3, 2.7, 2.3], "range_without_RPBE": [2.0, 1.6, 1.3]}}}, "in_rev-vdW-DF2": {"apart": {"COOH*": "C to 1 Si", "H*": "H to 1 Si", "CO2*": "O to 1 Si; C to 1 Si"}, "along_the_path": {"before": {"eV_against_the_top_on_the_structures_mesh": -0.33, "parting_O3–H4_Å": 0.99, "bonded": "O to 1 Si; C to 1 Pt and 1 Si"}, "top": {"eV_against_the_top_on_the_structures_mesh": 0.0, "parting_O3–H4_Å": 1.28, "bonded": "O to 1 Si; C to 1 Pt; H to 1 Si"}, "after": {"eV_against_the_top_on_the_structures_mesh": -1.16, "parting_O3–H4_Å": 2.92, "bonded": "O to 1 Si; C to 1 Pt; H to 1 Si"}}, "at_the_top": {"bonds_to_the_slab_Å": {"O1–Si(s)": [1.78], "C2–Pt(s)": [2.07], "H4–Si(s)": [1.89]}, "own_bonds_Å": {"O1–C2": 1.33, "C2–O3": 1.25}, "bader_charge_e": -0.72, "bader_charges_e": {"O1": -1.27, "C2": 1.36, "O3": -1.07, "H4": 0.27}, "work_function_eV": {"clean": 5.07, "with_it": 5.14}, "d_band_centre_of_the_bonded_atoms_when_clean_eV": -3.28, "largest_move_of_a_slab_atom_Å": 0.15, "wavenumbers_cm-1": "1420i 130 189 266 330 445 522 780 891 1055 1169 1501", "structure_Å": "O1 0.00 0.00 1.35; C2 1.15 0.52 0.93; O3 2.14 0.50 1.70; H4 3.29 0.58 1.15; Si(s) -1.04 -0.03 -0.10; Pt(s) 1.00 1.19 -1.03; Si(s) 4.81 0.39 0.05"}}, "run_times": ["a search for a fragment's poses with the learned potential PET-MAD (100 atoms): 543 s on 16 vCPUs (AMD EPYC).", "a search for a step's saddles with the learned potential PET-MAD (100 atoms): 723 s on 16 vCPUs (AMD EPYC).", "rev-vdW-DF2 search for a saddle and its ends in our DFT code, with the learned potential PET-MAD choosing the steps (100 atoms): 988 s on 16 vCPUs (AMD EPYC).", "rev-vdW-DF2 relaxation of a slab in our DFT code (96 atoms): 43 s on 16 vCPUs (AMD EPYC).", "rev-vdW-DF2 single point on a slab in our DFT code, with a search for lower electronic states, 3 runs (96 to 100 atoms): 25 to 416 s each on 16 vCPUs (AMD EPYC, Intel Xeon).", "r²SCAN+rVV10 single point on a slab in our DFT code, with a search for lower electronic states, 2 runs (96 to 100 atoms): 137 to 157 s each on 16 vCPUs (AMD EPYC).", "optB88-vdW single point on a slab in our DFT code, with a search for lower electronic states, 2 runs (96 to 100 atoms): 42 to 80 s each on 16 vCPUs (AMD EPYC).", "RPBE single point on a slab in our DFT code, with a search for lower electronic states, 2 runs (96 to 100 atoms): 25 to 72 s each on 16 vCPUs (AMD EPYC).", "searches for saddles and their ends with a learned potential, and not DFT (100 atoms): 8 s on one shared H100.", "rev-vdW-DF2 force constants of an adsorbate by finite differences in our DFT code (100 atoms): 469 s on 16 vCPUs (AMD EPYC)."]}